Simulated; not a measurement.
{"formula": "Y2Pt3Ge", "space_group": "R-3m", "property": "Bader charges", "method": {"name": "r²SCAN, with Bader's analysis of the density", "program": "our DFT code", "known_error": "In our tests on over 100 crystals, our DFT code's and VASP's mean charges of an element differed by 0.01 e in the median, and by about 0.3 e at most, in perchlorates, where our DFT code's match a calculation with all the electrons."}, "notes": ["A Bader charge is not an oxidation state: in a salt it's usually smaller, and in an alloy it also counts how the atoms share the space.", "Our own script averages the atoms' charges, and gives any maximum of the density on a bond between two like atoms of a non-metal or metalloid to those atoms.", "Electrons between the atoms, as in an electride, count as an atom's unless the density has a maximum there.", "The values leave out spin–orbit coupling."], "values": {"mean_charges_e": {"Y": 1.72, "Pt": -1.15, "Ge": 0.02}, "mean_basin_volumes_Å3": {"Y": 14.6, "Pt": 21.8, "Ge": 16.1}}, "structure": {"cell": {"a": 5.507, "c": 12.655}, "sites": [["Y", "6c", 0, 0, 0.3752], ["Pt", "9d", 0.5, 0, 0.5], ["Ge", "3a", 0, 0, 0]], "relaxed_in": "r²SCAN", "starting_structure": "a calculated one from the Alexandria database"}, "ground_state": {"method": "r²SCAN", "program": "our DFT code", "energy_above_hull_meV_per_atom": 107, "magnetic_order": "none"}, "run_times": {"this_property": ["Our DFT code, r²SCAN single point with Bader charges (6 atoms, 1,024 k-points): 34 s on 4 vCPUs (Intel Xeon)."]}}